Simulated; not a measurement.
{"formula": "Bi2TeO6", "space_group": "P2_1/c", "property": "refractive index and optical absorption", "method": {"name": "r²SCAN with spin–orbit coupling, by independent particles, with the shift that would give HSE06's gap without the coupling, and without excitons, local fields or phonons", "program": "dft", "known_error": "In our tests it missed 15 measured gaps of compounds of Tl, Pb or Bi by 0.4 eV on average, mostly too low, and eight refractive indices were 4% too high."}, "notes": ["Each transition is smeared by 0.1 eV, which limits how well an onset is placed.", "The remaining notes are on the crystal's structure and ground state.", "With spin–orbit coupling a gap in r²SCAN is usually too narrow, so it needn't be nearer the real one than the gap without."], "caution": "The crystal's structure or ground state is in some doubt; see the notes after the results.", "structure": {"cell": {"a": 5.453, "b": 6.813, "c": 9.426, "beta": 123.5}, "sites": [["Bi", "4e", 0.29, 0.1055, 0.7693], ["Te", "2a", 0, 0, 0], ["O", "4e", 0.1355, 0.0912, 0.2248], ["O", "4e", 0.2648, 0.7799, 0.0977], ["O", "4e", 0.3116, 0.1455, 0.0067]], "relaxed_in": "r²SCAN", "starting_structure": "a calculated one from the Open Quantum Materials Database"}, "values": {"refractive_index_at_long_wavelengths": 2.06, "electronic_permittivity": 4.26, "refractive_index_at_589_nm": 2.13, "refractive_index_at_589_nm_by_polarisation": {"at 19° from c": 2.08, "along b": 2.12, "at 15° from a": 2.17}, "birefringence_at_long_wavelengths": 0.075, "birefringence_at_589_nm": 0.086, "abbe_number": 24, "onset_of_direct_absorption_at_1_per_μm_eV": 4.62, "onset_above_band_gap_eV": 0.11, "onset_of_direct_absorption_at_10_per_μm_eV": 4.68, "direct_absorption_at_589_nm_per_μm": 0, "efficiency_of_an_ideal_solar_cell_0.5_μm_thick_by_direct_absorption_percent": 0.0}, "ground_state": {"method": "r²SCAN", "program": "dft", "energy_above_hull_meV_per_atom": 27, "magnetic_order": "none"}, "notes_on_the_results": {"notes": ["Every transition is moved up by 0.87 eV, which without the coupling would make the least direct gap 5.03 eV, as in HSE06. The coupling narrows r²SCAN's least direct gap by 0.41 eV, to 3.75 eV, which the shift makes 4.62 eV. It narrows r²SCAN's band gap by 0.40 eV, and the same change turns the 4.92 eV in HSE06 into 4.51 eV.", "Up to 12 eV, the mean ε₂, smoothed, has peaks of 3.9 at 5.1 eV, 5.1 at 7.2 eV, 4.8 at 8.5 eV and 3.1 at 11.4 eV.", "Without the coupling, by the same functional and shift, absorption would reach 1 per μm at 5.03 eV, which is 0.11 eV above its band gap of 4.92 eV; the index at 589 nm would be 2.08; the Abbe number would be 28.1; a film's efficiency would be 0.0%.", "The remaining notes are on the crystal's structure and ground state.", "The crystal's relaxation moved far from the starting structure.", "The crystal lies 27 meV per atom above another structure of this formula, one from our own calculations in space group P2_1/c too but with its atoms arranged differently.", "Another structure of this formula, one from the Materials Project in space group Cmce, lies 19 meV per atom below the crystal.", "Without spin–orbit coupling, a wide gap in r²SCAN of an oxide of Bi is typically within about 10% of the measured edge of absorption."]}, "run_times": {"this_property": ["r²SCAN single point (18 atoms, 36 k-points): 11 s on 4 vCPUs (AMD EPYC).", "HSE06 single point with band energies (18 atoms, 24 k-points, bands at 3 k-points): 78 s on 16 vCPUs (AMD EPYC).", "r²SCAN+SOC single point with band energies (18 atoms, 36 k-points, with a search for the band edges over many further k-points): 8.5 min on 16 vCPUs (AMD EPYC).", "r²SCAN+SOC single point with independent-particle optics (18 atoms, 36 k-points, 972-point k-mesh for the optics, 120 empty bands): 60 min on 16 vCPUs (AMD EPYC).", "r²SCAN single point with independent-particle optics (18 atoms, 36 k-points, 972-point k-mesh for the optics, 60 empty bands): 2.1 min on 16 vCPUs (AMD EPYC).", "r²SCAN single point with independent-particle optics (18 atoms, 60 k-points, 60 empty bands): 6.0 min on 4 vCPUs (AMD EPYC).", "Together these used 20 vCPU-hours."]}}